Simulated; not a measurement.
{"material": "amorphous Ti₀.₈Hf₀.₂O₂ on monolayer WS₂", "family": "amorphous insulators on monolayer channels", "design": {"channel": "WS2", "host": "Ti", "guest": "Hf", "share": 0.2, "nitrogen": 0}, "what": "one periodic stack of amorphous Ti₀.₈Hf₀.₂O₂ and monolayer WS₂, with two interfaces", "formula": "Hf8Ti32W12H8O84S24", "method": "A stack is periodic, with one perfect trigonal prismatic sheet of 12 formula units between the two faces of a film of the insulator. The film was melted and quenched alone by the learned potential PET-MAD, with every mass set to 25 u, and four hydrogens on each face, which extra anions balance (two H₂O in an oxide). Restraints kept it within 21 Å, the anions apart, and each hydrogen on an anion near its face. That potential, with D3's dispersion, laid the sheet on the film and set the stack's height. Then r²SCAN+rVV10 relaxed its atoms for up to about eight steps at Γ, and r²SCAN at one other k-point lined up the sheet and the film's middle by the potentials at their atoms. The insulator's edges are medians over 6 cells of the glass alone, which PET-MAD quenched and r²SCAN relaxed. They are from PBE0 with 1/ε∞ of exact exchange, in one snapshot of PET-MAD's zero-point and 300 K vibrations. The sheet is cut from the 2H crystal, as r²SCAN+rVV10 relaxes that. Its edges are the free sheet's in HSE06, each moved as spin–orbit coupling moves r²SCAN's. The code is our DFT code, but for the crystal, the spin–orbit shifts and the glass's ε∞, which are VASP's.", "check_against_measurements": {"summary": "This method failed its check, against 20 barriers for holes by photoemission on MoS₂ and WS₂ of one or more layers. A change of insulator was 1.31 eV off (root mean square), where 0.5 was allowed and predicting no change gives 1.28. The values were 1.0 eV off, and the worst, one each of TiO₂ and ZnO, 2.5 eV. Three changes of channel on silica were 0.95 eV off, against 0.57. Six conduction edges by internal photoemission were from 0.4 eV too low to 1.4 eV too high. These figures are from before hydrogen was tethered to the anions in the melt. The channel's gap, which the barrier for electrons subtracts, is unchecked, as are the density, the permittivity and the bonds.", "properties": {}}, "caveats": ["The barriers rest on the dipoles of the film's faces, which the potential and the assumed amount of hydrogen set, and the standard errors leave that out. The potential feels no long-range field, and nothing keeps a film unpolarised. So a stack's barriers are for the film's middle, between faces whose own can differ by 2 eV. An insulator that is grown on a sheet may meet it quite differently, and its screening of the sheet's gap isn't included.", "A stack has a gap if r²SCAN gives it over 0.3 eV at its one k-point. The others are averaged in, and the mean is unsound if they are the majority.", "By our own rule, a cell is partly crystallised if its cations' strongest Bragg peak is over half a perfect crystal's. Glassy ones have 0.15 to 0.4 of it, and some lie between.", "The hybrid's gaps of these glasses can miss those of real films by about 2 eV either way. Silica's is 9.9 eV against a measured 8.9 (Afanas'ev and Stesmans, 2000).", "The quick quench leaves defects in some films, such as molecules of water, or silicon with under four anions."], "this_stack": {"electron_barrier_ev": -0.299, "hole_barrier_ev": 3.015, "r2scan_gap_at_one_k_point_ev": 1.227}, "mean_of_all_stacks": {"electron_barrier_ev": 0.194, "hole_barrier_ev": 2.522, "percent_with_a_gap": 100.0}, "partly_crystallised": false, "strongest_bragg_peak_of_the_cations": 0.219, "closest_pair_across_without_hydrogen": {"atoms": "S–O", "angstrom": 2.9}, "hydrogens_on_no_anion": 0, "quench_ps": 13.8, "structure_from_learned_potential": {"lattice_angstrom": [[10.97, 0.0, 0.0], [-5.485, 9.5, 0.0], [0.0, 0.0, 25.628]], "sites_fractional": [["W", 0.1606, 0.648, 0.0609], ["S", 0.8269, 0.3136, 0.9997], ["S", 0.8276, 0.315, 0.1217], ["W", 0.3284, 0.9815, 0.0622], ["S", 0.9945, 0.6489, 0.9996], ["S", 0.9936, 0.6483, 0.1217], ["W", 0.1606, 0.1488, 0.0612], ["S", 0.8276, 0.8148, 0.9999], ["S", 0.8253, 0.8127, 0.1205], ["W", 0.3272, 0.4814, 0.0609], ["S", 0.9945, 0.1482, 0.9998], ["S", 0.9935, 0.1486, 0.1215], ["W", 0.4939, 0.8149, 0.0612], ["S", 0.1612, 0.4818, 0.9997], ["S", 0.1608, 0.4816, 0.1219], ["W", 0.4942, 0.3148, 0.0609], ["S", 0.1633, 0.9821, 0.0015], ["S", 0.1594, 0.9815, 0.1223], ["W", 0.6596, 0.6468, 0.06], ["S", 0.3269, 0.3143, 1.0], ["S", 0.3275, 0.3151, 0.122], ["W", 0.8276, 0.9817, 0.0606], ["S", 0.493, 0.6484, 1.0], ["S", 0.495, 0.6486, 0.1216], ["W", 0.6609, 0.1479, 0.0611], ["S", 0.328, 0.8161, 0.0004], ["S", 0.3273, 0.8142, 0.1223], ["W", 0.8275, 0.4812, 0.0605], ["S", 0.4935, 0.1469, 0.0004], ["S", 0.4951, 0.1492, 0.1223], ["W", 0.9938, 0.8142, 0.0608], ["S", 0.6605, 0.481, 0.9993], ["S", 0.6612, 0.4822, 0.1214], ["W", 0.9944, 0.3152, 0.0606], ["S", 0.6608, 0.9812, 0.0], ["S", 0.6615, 0.9816, 0.1219], ["Ti", 0.2447, 0.9396, 0.5396], ["Ti", 0.5668, 0.4632, 0.599], ["O", 0.2716, 0.9175, 0.3456], ["Hf", 0.3629, 0.8846, 0.4063], ["O", 0.943, 0.0669, 0.7736], ["O", 0.5543, 0.3691, 0.4559], ["O", 0.983, 0.5082, 0.5062], ["Ti", 0.0173, 0.0605, 0.8468], ["O", 0.9101, 0.3797, 0.6845], ["Ti", 0.254, 0.381, 0.5277], ["O", 0.0185, 0.9747, 0.909], ["Ti", 0.322, 0.2849, 0.7975], ["O", 0.5914, 0.9783, 0.8658], ["Hf", 0.0815, 0.5844, 0.6826], ["O", 0.6072, 0.1201, 0.7704], ["Ti", 0.9521, 0.0397, 0.7044], ["O", 0.8685, 0.0814, 0.8634], ["O", 0.107, 0.0213, 0.7069], ["O", 0.0378, 0.9136, 0.8136], ["O", 0.7892, 0.1018, 0.7107], ["O", 0.2537, 0.0712, 0.4887], ["O", 0.6528, 0.3411, 0.5886], ["O", 0.9487, 0.9562, 0.4649], ["Ti", 0.6484, 0.5108, 0.7791], ["Ti", 0.3454, 0.2069, 0.4402], ["O", 0.3681, 0.6637, 0.8433], ["O", 0.2461, 0.1339, 0.288], ["O", 0.8159, 0.6264, 0.8084], ["O", 0.1514, 0.5564, 0.7516], ["O", 0.4805, 0.4365, 0.2956], ["O", 0.3168, 0.3687, 0.455], ["Ti", 0.24, 0.682, 0.803], ["O", 0.3668, 0.0489, 0.6938], ["O", 0.4809, 0.9514, 0.6238], ["O", 0.6553, 0.1769, 0.6632], ["Ti", 0.2907, 0.4886, 0.4085], ["O", 0.548, 0.7982, 0.5673], ["O", 0.4869, 0.9715, 0.2313], ["Ti", 0.5732, 0.7806, 0.4175], ["Ti", 0.1644, 0.9093, 0.6726], ["O", 0.2464, 0.3984, 0.3489], ["O", 0.2349, 0.2972, 0.5871], ["O", 0.2751, 0.7837, 0.5424], ["O", 0.2912, 0.3324, 0.7336], ["Ti", 0.0008, 0.7476, 0.7944], ["Ti", 0.8864, 0.2263, 0.6376], ["O", 0.0571, 0.7438, 0.7241], ["Hf", 0.4836, 0.1456, 0.6195], ["O", 0.8199, 0.8491, 0.56], ["Ti", 0.1422, 0.9678, 0.3277], ["O", 0.2663, 0.5562, 0.5369], ["O", 0.5125, 0.7813, 0.6737], ["O", 0.0244, 0.874, 0.3852], ["O", 0.9087, 0.1691, 0.4068], ["O", 0.0383, 0.213, 0.6621], ["O", 0.1763, 0.2335, 0.8417], ["Ti", 0.6233, 0.5603, 0.3358], ["O", 0.0232, 0.8437, 0.2758], ["O", 0.7422, 0.0007, 0.2905], ["O", 0.7527, 0.9057, 0.3919], ["O", 0.4869, 0.4727, 0.5378], ["O", 0.0994, 0.6901, 0.8363], ["O", 0.0049, 0.8488, 0.6346], ["O", 0.3536, 0.6849, 0.4214], ["O", 0.7617, 0.5669, 0.5387], ["O", 0.7301, 0.2729, 0.4583], ["Ti", 0.6976, 0.8898, 0.5295], ["Ti", 0.8459, 0.4535, 0.5664], ["O", 0.9439, 0.5804, 0.6136], ["O", 0.4755, 0.085, 0.5404], ["O", 0.5214, 0.5989, 0.3886], ["Ti", 0.6387, 0.9766, 0.6608], ["O", 0.6314, 0.7327, 0.4787], ["Ti", 0.6313, 0.2986, 0.3957], ["Ti", 0.6401, 0.5482, 0.4831], ["Ti", 0.4162, 0.0431, 0.7607], ["O", 0.4957, 0.4231, 0.8205], ["Ti", 0.3273, 0.2866, 0.3272], ["Hf", 0.9854, 0.7945, 0.4561], ["O", 0.0459, 0.8159, 0.5341], ["O", 0.1911, 0.1432, 0.3926], ["O", 0.464, 0.5473, 0.6369], ["O", 0.4391, 0.3054, 0.6383], ["Ti", 0.7448, 0.2769, 0.7256], ["Ti", 0.5549, 0.7922, 0.8488], ["O", 0.5304, 0.899, 0.3646], ["O", 0.648, 0.7354, 0.8914], ["O", 0.3429, 0.8619, 0.7794], ["O", 0.4622, 0.0905, 0.4328], ["Ti", 0.887, 0.7421, 0.5868], ["O", 0.7982, 0.6367, 0.4422], ["Ti", 0.7173, 0.0441, 0.3551], ["O", 0.3511, 0.1345, 0.7983], ["O", 0.7856, 0.8779, 0.6829], ["O", 0.2167, 0.5295, 0.6473], ["Ti", 0.6276, 0.6987, 0.6761], ["O", 0.4447, 0.2572, 0.3717], ["O", 0.6038, 0.6115, 0.7365], ["Ti", 0.8477, 0.9103, 0.2829], ["O", 0.2218, 0.7685, 0.6493], ["Ti", 0.1704, 0.6192, 0.4905], ["O", 0.5317, 0.9108, 0.4646], ["O", 0.7195, 0.6277, 0.6315], ["O", 0.76, 0.086, 0.5068], ["O", 0.0729, 0.2604, 0.5085], ["O", 0.6745, 0.39, 0.7369], ["O", 0.6824, 0.1907, 0.3568], ["O", 0.8613, 0.2958, 0.7877], ["O", 0.7088, 0.4606, 0.3586], ["Hf", 0.7634, 0.0696, 0.7993], ["Ti", 0.5915, 0.093, 0.488], ["Hf", 0.9269, 0.2801, 0.4738], ["O", 0.898, 0.3168, 0.5768], ["O", 0.261, 0.0112, 0.6033], ["O", 0.7342, 0.7187, 0.3003], ["Hf", 0.2779, 0.3752, 0.6587], ["O", 0.9837, 0.0295, 0.3271], ["Ti", 0.9774, 0.0398, 0.4033], ["O", 0.1234, 0.4627, 0.44], ["O", 0.647, 0.8578, 0.7897], ["O", 0.9049, 0.9616, 0.2167], ["O", 0.1724, 0.7724, 0.4491], ["Hf", 0.3621, 0.7274, 0.6071], ["O", 0.7698, 0.0475, 0.6097], ["H", 0.9845, 0.9526, 0.2061], ["H", 0.9805, 0.7441, 0.2823], ["H", 0.571, 0.9804, 0.247], ["H", 0.4299, 0.9679, 0.2605], ["H", 0.5145, 0.9968, 0.8667], ["H", 0.0646, 0.9198, 0.9067], ["H", 0.9618, 0.3568, 0.7838], ["H", 0.7487, 0.778, 0.8948]]}, "structure_after_r2scan": {"lattice_angstrom": [[10.97, 0.0, 0.0], [-5.485, 9.5, 0.0], [0.0, 0.0, 25.628]], "sites_fractional": [["W", 0.1632, 0.6164, 0.0549], ["S", 0.8292, 0.2824, 0.9937], ["S", 0.8295, 0.2833, 0.1163], ["W", 0.3302, 0.9492, 0.0556], ["S", 0.9964, 0.6159, 0.9935], ["S", 0.9961, 0.6158, 0.1161], ["W", 0.1626, 0.1165, 0.0548], ["S", 0.8291, 0.7815, 0.994], ["S", 0.8285, 0.7814, 0.1155], ["W", 0.3292, 0.4492, 0.055], ["S", 0.9964, 0.118, 0.994], ["S", 0.9962, 0.1169, 0.1159], ["W", 0.4961, 0.7826, 0.0552], ["S", 0.1629, 0.4496, 0.9935], ["S", 0.1631, 0.4499, 0.1163], ["W", 0.4959, 0.2824, 0.0548], ["S", 0.1643, 0.9494, 0.9943], ["S", 0.1621, 0.9494, 0.1163], ["W", 0.6619, 0.6151, 0.0547], ["S", 0.3293, 0.2828, 0.9935], ["S", 0.3294, 0.2825, 0.1161], ["W", 0.83, 0.9497, 0.0547], ["S", 0.4949, 0.6155, 0.9938], ["S", 0.496, 0.6156, 0.1163], ["W", 0.6628, 0.116, 0.0553], ["S", 0.3301, 0.7833, 0.9937], ["S", 0.3296, 0.7823, 0.1166], ["W", 0.8293, 0.4494, 0.0548], ["S", 0.4961, 0.1152, 0.9939], ["S", 0.4965, 0.1166, 0.1165], ["W", 0.996, 0.7821, 0.0548], ["S", 0.6624, 0.4488, 0.9934], ["S", 0.6624, 0.449, 0.1161], ["W", 0.9963, 0.2835, 0.0551], ["S", 0.6628, 0.9497, 0.9939], ["S", 0.6636, 0.9492, 0.1164], ["Ti", 0.2338, 0.9392, 0.5405], ["Ti", 0.5274, 0.4634, 0.598], ["O", 0.2766, 0.9361, 0.3492], ["Hf", 0.3506, 0.8881, 0.4112], ["O", 0.9424, 0.0788, 0.768], ["O", 0.5552, 0.3774, 0.456], ["O", 0.9848, 0.5208, 0.502], ["Ti", 0.0162, 0.0729, 0.8435], ["O", 0.914, 0.4001, 0.6804], ["Ti", 0.235, 0.3884, 0.5291], ["O", 0.9813, 0.9593, 0.9014], ["Ti", 0.3289, 0.2991, 0.7999], ["O", 0.5937, 0.0009, 0.8577], ["Hf", 0.0888, 0.5931, 0.6911], ["O", 0.61, 0.1298, 0.7612], ["Ti", 0.9459, 0.0551, 0.6982], ["O", 0.8739, 0.1063, 0.8579], ["O", 0.1054, 0.0423, 0.6951], ["O", 0.0513, 0.9399, 0.806], ["O", 0.7897, 0.1151, 0.7012], ["O", 0.2554, 0.0749, 0.4913], ["O", 0.6271, 0.3663, 0.5785], ["O", 0.9338, 0.9465, 0.4667], ["Ti", 0.6561, 0.5296, 0.779], ["Ti", 0.3468, 0.2095, 0.4427], ["O", 0.3746, 0.6798, 0.8466], ["O", 0.2457, 0.1565, 0.2931], ["O", 0.8215, 0.6445, 0.8098], ["O", 0.1462, 0.5626, 0.7603], ["O", 0.4994, 0.467, 0.3156], ["O", 0.3062, 0.3564, 0.4632], ["Ti", 0.2428, 0.697, 0.8097], ["O", 0.3638, 0.0519, 0.6949], ["O", 0.4762, 0.9611, 0.6258], ["O", 0.6654, 0.2058, 0.6542], ["Ti", 0.3013, 0.4954, 0.4184], ["O", 0.5747, 0.8188, 0.5876], ["O", 0.4735, 0.9699, 0.2378], ["Ti", 0.5668, 0.7958, 0.4316], ["Ti", 0.1627, 0.9167, 0.6732], ["O", 0.2499, 0.4112, 0.3588], ["O", 0.2885, 0.3325, 0.5851], ["O", 0.2801, 0.7939, 0.5453], ["O", 0.2861, 0.3422, 0.7371], ["Ti", 0.0076, 0.7664, 0.7972], ["Ti", 0.8795, 0.2456, 0.6309], ["O", 0.066, 0.7595, 0.728], ["Hf", 0.4785, 0.1591, 0.6201], ["O", 0.8538, 0.8879, 0.5664], ["Ti", 0.1489, 0.9886, 0.3344], ["O", 0.2685, 0.5706, 0.5481], ["O", 0.507, 0.7921, 0.6812], ["O", 0.0289, 0.8771, 0.3897], ["O", 0.9578, 0.197, 0.424], ["O", 0.0382, 0.2331, 0.6559], ["O", 0.1823, 0.2391, 0.8445], ["Ti", 0.659, 0.5756, 0.3544], ["O", 0.0351, 0.862, 0.2814], ["O", 0.7116, 0.9482, 0.2853], ["O", 0.7334, 0.9299, 0.3969], ["O", 0.5041, 0.5193, 0.5329], ["O", 0.1086, 0.7192, 0.8419], ["O", 0.9983, 0.8271, 0.6377], ["O", 0.335, 0.6845, 0.435], ["O", 0.7917, 0.6119, 0.5171], ["O", 0.7329, 0.2816, 0.4607], ["Ti", 0.723, 0.9208, 0.5435], ["Ti", 0.8204, 0.4658, 0.554], ["O", 0.914, 0.5793, 0.6036], ["O", 0.4838, 0.0997, 0.543], ["O", 0.5135, 0.5981, 0.413], ["Ti", 0.6331, 0.9742, 0.6538], ["O", 0.6467, 0.7753, 0.4891], ["Ti", 0.6296, 0.2839, 0.3955], ["Ti", 0.621, 0.558, 0.4758], ["Ti", 0.4179, 0.0499, 0.7612], ["O", 0.5015, 0.4451, 0.8196], ["Ti", 0.3361, 0.3064, 0.3334], ["Hf", 0.9582, 0.7812, 0.4568], ["O", 0.0436, 0.8242, 0.5342], ["O", 0.1927, 0.1462, 0.3946], ["O", 0.4481, 0.5553, 0.6415], ["O", 0.4366, 0.3106, 0.6482], ["Ti", 0.7442, 0.292, 0.7199], ["Ti", 0.5622, 0.8123, 0.8483], ["O", 0.4868, 0.8589, 0.3642], ["O", 0.6632, 0.7656, 0.8897], ["O", 0.3435, 0.8666, 0.7781], ["O", 0.4625, 0.0989, 0.436], ["Ti", 0.8835, 0.7446, 0.5861], ["O", 0.7664, 0.6546, 0.422], ["Ti", 0.6617, 0.9962, 0.3449], ["O", 0.3623, 0.1525, 0.7974], ["O", 0.7834, 0.8895, 0.676], ["O", 0.2138, 0.5324, 0.6547], ["Ti", 0.6221, 0.7085, 0.6719], ["O", 0.4449, 0.2555, 0.3744], ["O", 0.621, 0.6291, 0.7321], ["Ti", 0.8528, 0.9005, 0.284], ["O", 0.2171, 0.7679, 0.6506], ["Ti", 0.1805, 0.6346, 0.4946], ["O", 0.5133, 0.9168, 0.4666], ["O", 0.6964, 0.6325, 0.6201], ["O", 0.7557, 0.0873, 0.5057], ["O", 0.0529, 0.2638, 0.5348], ["O", 0.6811, 0.4069, 0.7373], ["O", 0.6698, 0.1641, 0.359], ["O", 0.8626, 0.3083, 0.781], ["O", 0.7201, 0.4447, 0.3602], ["Hf", 0.7657, 0.0846, 0.7942], ["Ti", 0.5925, 0.1037, 0.4902], ["Hf", 0.9299, 0.2943, 0.4851], ["O", 0.8625, 0.3218, 0.5687], ["O", 0.2572, 0.0165, 0.6044], ["O", 0.7597, 0.717, 0.3118], ["Hf", 0.2644, 0.3696, 0.6623], ["O", 0.9684, 0.0299, 0.3322], ["Ti", 0.9744, 0.0482, 0.4073], ["O", 0.1418, 0.4542, 0.4611], ["O", 0.6479, 0.8724, 0.7876], ["O", 0.907, 0.9447, 0.2171], ["O", 0.1663, 0.7809, 0.4535], ["Hf", 0.3589, 0.7272, 0.6123], ["O", 0.7776, 0.0681, 0.6033], ["H", 0.9907, 0.942, 0.2071], ["H", 0.0036, 0.7637, 0.2869], ["H", 0.5312, 0.9268, 0.2417], ["H", 0.4019, 0.9295, 0.2645], ["H", 0.6101, 0.0429, 0.892], ["H", 0.0341, 0.9126, 0.9086], ["H", 0.9628, 0.3755, 0.7812], ["H", 0.7639, 0.8111, 0.8963]]}, "definitions": "The barrier for holes is the channel's valence edge less the insulator's, and that for electrons is the insulator's conduction edge less the channel's. By our own rule, the glass's valence edge passes over one filled level for every 20 anions, which in oxides usually puts it 0.2 to 0.7 eV under the highest, and with nitrogen can put it further. Its conduction edge passes over up to as many empty levels that are spread over fewer than ten atoms.", "run_times": ["r²SCAN and HSE06 on the channel in our DFT code, 2 runs (3 to 12 atoms): 22 to 28 s each on 16 vCPUs (AMD EPYC, Intel Xeon).", "melt, quench and vibrations of the glass with PET-MAD, 6 runs (105 atoms): 1,801 to 2,863 s each on 4 vCPUs (AMD EPYC).", "r²SCAN relaxation of the glass in our DFT code, 6 runs (105 atoms): 238 to 705 s each on 16 vCPUs (AMD EPYC, Intel Xeon).", "levels of the glass in our DFT code, once with HSE06 and twice with dielectric-dependent PBE0, 6 runs (105 atoms): 349 to 1,155 s each on 16 vCPUs (AMD EPYC, Intel Xeon).", "melt and quench of the film with PET-MAD, 16 runs (132 atoms): 1,575 to 3,360 s each on 4 vCPUs (AMD EPYC).", "relaxation of the sheet on the film with PET-MAD and D3, 16 runs (168 atoms): 406 to 713 s each on 4 vCPUs (AMD EPYC).", "r²SCAN+rVV10 relaxation of the stack in our DFT code, 16 runs (168 atoms): 66 to 275 s each on 16 vCPUs (AMD EPYC, Intel Xeon)."]}